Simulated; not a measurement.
{"formula": "TaW4Mo5", "space_group": "P4/mmm", "property": "relaxed structure and formation energy", "method": {"name": "r²SCAN", "program": "dft", "known_error": "On alloys and other crystals with few anions or none in our tests, it missed measured formation enthalpies by 0.05 eV per atom and volumes by 1.5% on average. Its competing phases and elements may have used any of our builds. Put on one zero, their energies agreed within 0.13 meV per atom in nine of ten, but about one magnetic run in fifty ended in another state."}, "notes": ["A learned potential took the relaxation's first steps, and DFT finished it. No distortion of lower symmetry was looked for, except any that an order of spins or orbitals brings, so the crystal may be unstable against one.", "The values with spin–orbit coupling rest on a further run, with no atom moved. All the others leave it out.", "The hull is built from a list of measured and predicted phases of these elements, in the same method. Most of those were relaxed by a learned potential and then loosely by DFT, which in a few left the potential's cell as it was.", "In our tests the cohesive energies of 22 transition metals missed by 0.4 eV per atom on average, and a compound carries its elements' errors in proportion.", "The states at the Fermi level are averaged over about 0.1 eV.", "A label such as W1 counts that element's sites, in the structure's order.", "The formation energy is relative to bcc Ta, bcc W and bcc Mo.", "Our list of phases has no other structure of this formula, so none was compared."], "values": {"formation_energy_eV_per_atom": -0.063, "energy_above_hull_meV_per_atom": 4, "cohesive_energy_eV_per_atom": 6.86, "band_gap_eV": 0.0, "states_at_fermi_level_per_eV_per_atom": 0.49, "unenhanced_sommerfeld_coefficient_mJ_per_K2_per_mol_of_atoms": 1.15, "density_g_per_cm3": 14.54, "volume_Å3_per_atom": 15.94, "magnetic_order": "none", "formation_energy_with_spin_orbit_eV_per_atom": -0.057, "band_gap_with_spin_orbit_eV": 0.0, "states_at_fermi_level_with_spin_orbit_per_eV_per_atom": 0.47, "dimensions_of_bonding": 3, "is_polar": false, "nearest_neighbours_Å": {"W–Mo": 2.72, "Ta–Mo": 2.78}, "neighbours": {"Ta": "8 Mo at 2.78 Å, 4 Ta at 3.17 Å and 2 W at 3.20 Å", "W1": "8 Mo (4 at 2.72 and 4 at 2.75 Å), 5 W (1 at 3.16 and 4 at 3.17 Å) and 1 Ta at 3.20 Å", "W2": "8 Mo (4 at 2.73 and 4 at 2.74 Å) and 6 W (2 at 3.16 and 4 at 3.17 Å)", "Mo1": "8 W at 2.74 Å and 6 Mo (2 at 3.15 and 4 at 3.17 Å)", "Mo2": "4 W at 2.72 Å, 4 Ta at 2.78 Å and 6 Mo (1 at 3.14, 4 at 3.17 and 1 at 3.29 Å)", "Mo3": "8 W (4 at 2.73 and 4 at 2.75 Å) and 6 Mo (1 at 3.14, 1 at 3.15 and 4 at 3.17 Å)"}, "lowest_mixture_of_other_formulas": [{"formula": "TaW5Mo6", "space_group": "Immm", "share_of_atoms": 0.877, "formation_energy_eV_per_atom": -0.059, "structure_is_from": "Alexandria"}, {"formula": "Ta2W3Mo4", "space_group": "P-3m1", "share_of_atoms": 0.104, "formation_energy_eV_per_atom": -0.131, "structure_is_from": "Alexandria"}, {"formula": "TaMo4", "space_group": "I4/mmm", "share_of_atoms": 0.019, "formation_energy_eV_per_atom": -0.115, "structure_is_from": "Alexandria"}], "energy_above_that_mixture_meV_per_atom": 4}, "structure": {"cell": {"a": 3.169, "c": 15.877}, "sites": [["Ta", "1a", 0, 0, 0], ["W", "2g", 0, 0, 0.2013], ["W", "2g", 0, 0, 0.4005], ["Mo", "1d", 0.5, 0.5, 0.5], ["Mo", "2h", 0.5, 0.5, 0.1037], ["Mo", "2h", 0.5, 0.5, 0.3018]], "relaxed_in": "r²SCAN", "before_relaxation": {"source": "a calculated one from the Alexandria database", "space_group": "P4/mmm", "cell": {"a": 3.181, "c": 15.99}, "sites": [["Ta", "1a", 0, 0, 0], ["W", "2g", 0, 0, 0.2012], ["W", "2g", 0, 0, 0.4004], ["Mo", "1d", 0.5, 0.5, 0.5], ["Mo", "2h", 0.5, 0.5, 0.1036], ["Mo", "2h", 0.5, 0.5, 0.3017]]}}, "notes_on_the_results": {"notes": ["The relaxed crystal is itself among the listed phases, one from Alexandria.", "No lower state came from starting with parallel spins."]}, "run_times": {"relaxation_and_ground_state": ["The learned potential PET-MAD, first guess at the structure, which DFT may not use (10 atoms): 16 s on 4 vCPUs (Intel Xeon).", "r²SCAN single point, 5 runs (10 atoms): from 11 s (256 k-points, light settings) to 21 s (576 k-points) on 4 vCPUs (AMD EPYC), summing to 82 s.", "r²SCAN relaxation (10 atoms, 288 k-points, 5 steps): 8 s on 16 vCPUs (AMD EPYC).", "r²SCAN single point with band energies (10 atoms, 288 k-points, bands at 162 k-points): 9 s on 16 vCPUs (AMD EPYC).", "r²SCAN single point with density of states (10 atoms, 162 k-points, 1,296-point k-mesh for the density of states): 18 s on 4 vCPUs (AMD EPYC).", "r²SCAN+SOC single point with density of states (10 atoms, 162 k-points, 1,296-point k-mesh for the density of states): 26 s on 16 vCPUs (AMD EPYC).", "Together these used 19 vCPU-minutes."]}}